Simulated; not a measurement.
{"formula": "CdZnTe2", "space_group": "Cm", "property": "point defect", "of": {"defect": "Te on Zn's site", "site": ["Zn", "2a", 0.4938, 0, 0.4858]}, "method": {"name": "r²SCAN+rVV10 supercell at one k-point, searched from several starting structures in PBEsol, corrected for its size, and set against HSE06's band edges", "program": "VASP 6.6.1, with our DFT code for the band edges and the permittivity, and pydefect 0.10.1 for the correction", "known_error": "This sort of defect wasn't checked systematically, but donors' levels deeper than 0.1 eV were 0.4 eV from measured ones on average, and anion vacancies' 0.6 eV; formation energies were 0.5 eV off for Schottky and Frenkel pairs, nearly all in halides, and a like calculation of neutral oxygen vacancies was 0.8 eV off."}, "notes": ["Charges from +4 to −2 were calculated, in a supercell of 48 atoms whose images lie 11.8 Å apart. There, at one mean-value k-point, away from Γ, VASP relaxed 28 defect structures with PBEsol, and then, with r²SCAN+rVV10, the best at each charge that the defect held. A relaxation stops, often at its first step in the second functional, once it is predicted to gain under 4 meV more in the first or 8 meV in the second, and that gain is counted. One that runs out of steps may have up to 50 meV left. The size correction (after Kumagai and Oba) uses a static permittivity of 10.5 to 10.6 by axis. Of two sites it is on the one that is lowest at a charge of +4, by 0.00 eV in PBEsol. Its other charges were started only there, and on another site its levels may differ.", "The remaining notes are on the crystal's structure and ground state.", "The gap in r²SCAN+rVV10 is typically 20 to 30% too narrow, by our tests.", "With spin–orbit coupling a gap in r²SCAN+rVV10 is usually too narrow, so it needn't be nearer the real one than the gap without."], "caution": "Some of these results are doubtful; see the notes after them.", "values": {"host_band_gap_eV": 1.83, "stable_charges": [2, 1, 0, -1, -2], "transition_levels": [{"charges": "+2/+1", "above_valence_band_eV": 0.1, "below_conduction_band_eV": 1.73}, {"charges": "+1/0", "above_valence_band_eV": 0.42, "below_conduction_band_eV": 1.41}, {"charges": "0/-1", "above_valence_band_eV": 1.14, "below_conduction_band_eV": 0.7}, {"charges": "-1/-2", "above_valence_band_eV": 1.45, "below_conduction_band_eV": 0.39}], "formation_energy_with_fermi_level_at_valence_band_top_eV": {"+2": 0.78, "+1": 0.89, "0": 1.31, "-1": 2.45, "-2": 3.89}, "formation_energy_with_fermi_level_in_mid_gap_eV": 1.31, "growth_for_these_energies": {"favours_the_defect": "most", "chemical_potentials_from_elements_at_0_K_eV": {"Te": 0.0, "Zn": -1.07}, "in_equilibrium_with": ["the phases into which the crystal would decompose, in its place", "elemental Te", "solid CdTe from the Materials Project"]}, "opposite_growth": {"chemical_potentials_from_elements_at_0_K_eV": {"Te": -1.03, "Zn": -0.04}, "in_equilibrium_with": ["the phases into which the crystal would decompose, in its place", "elemental Cd", "solid ZnTe from the Materials Project"], "adds_to_formation_energy_eV": 2.07}, "unpaired_electrons": {"+2": 0, "+1": 1, "0": 0, "-1": 1, "-2": 0}, "capture_of_a_carrier": {"charge_before": -1, "captures": "hole", "zero_phonon_line_eV": 1.14, "relaxation_energy_eV": 0.63, "mean_phonon_energy_meV": 8, "huang_rhys_factor": 76.8, "classical_barrier_to_nonradiative_capture_eV": 0.1, "emission_peak_if_radiative_eV": 0.51, "emission_width_at_300_K_eV": 0.43}}, "structure": {"cell": {"a": 14.74, "b": 4.433, "c": 7.747, "beta": 99.74}, "sites": [["Cd", "2a", 0, 0, 0], ["Cd", "2a", 0.2449, 0, 0.7371], ["Zn", "2a", 0.4938, 0, 0.4858], ["Zn", "2a", 0.7488, 0, 0.2468], ["Te", "2a", 0.1938, 0, 0.0712], ["Te", "2a", 0.4383, 0, 0.7911], ["Te", "2a", 0.6753, 0, 0.5347], ["Te", "2a", 0.9306, 0, 0.3174]], "relaxed_in": "r²SCAN+rVV10", "starting_structure": "a calculated one from the Alexandria database"}, "ground_state": {"method": "r²SCAN+rVV10", "program": "our DFT code", "energy_above_hull_meV_per_atom": 8, "magnetic_order": "none"}, "notes_on_the_results": {"notes": ["Aligned by the mean electrostatic potential, HSE06's valence-band top lies 0.24 eV below r²SCAN+rVV10's, and its conduction-band bottom 0.20 eV above r²SCAN+rVV10's, whose gap is 1.39 eV with the supercell's settings. These values leave out spin–orbit coupling, which narrows the ground state's gap by 0.25 eV. Unless it is said below, a deep level stays put while those edges move, so its depth changes by that edge's shift.", "At a charge of +2, it has 4 Te at 2.85 to 3.02 Å, where Zn had 4 Te at 2.63 to 2.66 Å. At a charge of +1, with one unpaired electron and 81% of the atoms' spin on two Te, it has 4 Te at 2.82 to 3.31 Å, where Zn had 4 Te at 2.63 to 2.66 Å, and lies 0.7 Å off the site. At a charge of 0, it has 3 Te at 2.82 to 2.96 Å, where Zn had 4 Te at 2.63 to 2.66 Å (of which 1 Te is now 3.57 Å away), and lies 1.1 Å off the site. At a charge of −1, with one unpaired electron and 56% of the atoms' spin on one Te, it has 3 Te at 2.88 to 3.27 Å and 1 Cd at 2.98 Å, where Zn had 4 Te at 2.63 to 2.66 Å (of which 1 Te is now 3.59 Å away), and lies 1.4 Å off the site, and one Te atom has moved 1.1 Å away from the defect's site. At a charge of −2, it has 1 Cd at 2.81 Å and 2 Te at 2.85 to 2.99 Å, where Zn had 4 Te at 2.63 to 2.66 Å (of which 2 Te are now 3.60 to 3.62 Å away), and lies 1.7 Å off the site, and one Te atom has moved 1.2 Å away from the defect's site.", "These energies put the crystal 8 meV per atom above its competing phases of other formulas, which is within the functional's error, so it is taken as level with them, which narrows the chemical potentials' range or fixes them.", "At a charge of −1 the defect can capture a hole from the valence-band top, which frees 1.14 eV. The atoms then move, by 14.9 amu^½ Å in mass-weighted distance, and give 0.63 eV to phonons, so the emission peaks at 0.51 eV. Of that relaxation, 0.05 eV is the correction for the cell's size, mostly for the ions' polarisation beyond it. The motion and its forces are only those within the cell. By the forces that set off that motion, the phonons' mean energy is 8 meV, and so the Huang–Rhys factor is 77. That makes the band 0.17 eV wide at half its height in the cold, and 0.43 eV at 300 K. The two states' parabolas cross 0.10 eV up, which is the classical barrier to capture without light. Any error in HSE06's gap passes into these energies. Stiff modes rule the phonons' mean energy, so the Huang–Rhys factor is a lower bound. In our tests in GaN, this method's emission peaks were 0.15 to 0.9 eV too low.", "That near the valence-band top, and at so high a charge, (+2/+1) may not lie in the gap at all, given the error of the correction for the cell's size.", "The level (+2/+1) lies inside r²SCAN's own valence band, and would leave the gap if it moved with that edge to HSE06's. Only the nearest neighbours are listed, so longer bonds may be left out.", "Another form of this crystal is 4 meV per atom lower, so this one may be unstable to a distortion that this supercell can't hold."]}, "run_times": {"this_property": ["Our DFT code, r²SCAN single point, 2 runs (8 atoms): 8 s (36 k-points) and 20 s (160 k-points) on 4 vCPUs (AMD EPYC).", "Our DFT code, r²SCAN single point with band energies, 3 runs (8 atoms): from 9 s (36 k-points, bands at 11 k-points) to 29 s (36 k-points, bands at 100 k-points) on 4 vCPUs (AMD EPYC), summing to 56 s.", "Our DFT code, HSE06 single point (8 atoms, 72 k-points): 2.2 min on 16 vCPUs (AMD EPYC).", "Our DFT code, r²SCAN DFPT Γ-point phonons, permittivity and Born charges with their ground state (8 atoms, 96 k-points, 432-point k-mesh for the density and further k-points of its own for the field's response): 3.7 min on 16 vCPUs (AMD EPYC).", "pydefect, finite-size charge corrections, 27 runs: 2 to 4 s each on 4 vCPUs, summing to 72 s.", "Its runs, timed or not, include those on the perfect crystal, and any on an element, but not those behind its hull of competing phases."]}}